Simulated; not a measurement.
{"formula": "CaAuCdIn", "space_group": "Cmc2_1", "property": "Bader charges", "method": {"name": "r²SCAN, with Bader's analysis of the density", "program": "our DFT code", "known_error": "In our tests on over 100 crystals, our DFT code's and VASP's mean charges of an element differed by 0.01 e in the median, and by about 0.3 e at most, in perchlorates, where our DFT code's match a calculation with all the electrons."}, "notes": ["A Bader charge is not an oxidation state: in a salt it's usually smaller, and in an alloy it also counts how the atoms share the space.", "Our own script averages the atoms' charges, and gives any maximum of the density on a bond between two like atoms of a non-metal or metalloid to those atoms.", "Electrons between the atoms, as in an electride, count as an atom's unless the density has a maximum there.", "The values leave out spin–orbit coupling."], "structure": {"cell": {"a": 4.512, "b": 10.442, "c": 7.941}, "sites": [["Ca", "4a", 0, 0.0696, 0], ["Au", "4a", 0, 0.2206, 0.4969], ["Cd", "4a", 0, 0.3649, 0.1938], ["In", "4a", 0, 0.3594, 0.8019]], "relaxed_in": "r²SCAN", "starting_structure": "a calculated one from the Open Quantum Materials Database"}, "values": {"mean_charges_e": {"Ca": 1.4, "Au": -1.28, "Cd": -0.09, "In": -0.03}, "mean_basin_volumes_Å3": {"Ca": 14.8, "Au": 28.2, "Cd": 24.5, "In": 26.0}}, "ground_state": {"method": "r²SCAN", "program": "our DFT code", "energy_above_hull_meV_per_atom": 0, "magnetic_order": "none"}, "run_times": {"this_property": ["Our DFT code, r²SCAN single point with Bader charges (8 atoms, 480 k-points): 30 s on 4 vCPUs (AMD EPYC)."]}}